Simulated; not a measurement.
{"formula": "Tl2CeSb2Se6", "space_group": "C2/m", "property": "orbital make-up of the electronic states", "method": {"name": "r²SCAN+rVV10, with Löwdin's projections of the states", "program": "our DFT code", "known_error": "In our tests on 61 crystals, our DFT code and VASP agreed within 0.05 eV on a centre and 1 point on a share nine times in ten, but another choice of orbitals often changes a share by 10 to 60% of itself, and typically moves a centre by 0.1 eV, or by 0.3 for an early metal's d and 0.7 for a metal's p."}, "notes": ["Our DFT code projects the states on free atoms' orbitals, made orthogonal by Löwdin's method, and our own script averages over energy, so counts and shares are approximate.", "A shell's centre is the mean energy of the middle 80% of its filled states, over all its element's atoms, and its marks are the means around their 10% and 90% points. Its count includes its share of the bonds, so a formally empty shell has one too.", "Energies are from the valence-band top, and states are counted down to −12 eV, or −17 for Tl 6s, Tl 6p, Ce 5d, Sb 5s, Sb 5p and Se 4p. A shell may have gaps between its marks, so its centre is a mean and needn't be a level. Weight in a distant band can pull a mark far out, and the centre too.", "The shares of the highest filled and the lowest empty state are means over any states that are degenerate with them. Those within 0.3 eV can differ, since a flatter band nearby can outweigh that state.", "The rest of the states lies in shells that aren't named, such as most elements' outer s, or in no orbital, as between the atoms. Most metals' empty p shells aren't projected on, so their neighbours' counts and shares take in part of that weight.", "The d shell of Ce is wide enough to take in part of the neighbours' states, so its weight in the filled states can be too high.", "These states are calculated without spin–orbit coupling, which would split Ce 4f, Sb 5p, Se 4p and Tl 6p.", "The remaining notes are on the crystal's structure and ground state.", "r²SCAN leaves the 4f electron of trivalent Ce at the Fermi level, which can make an insulator a metal. A partly filled 4f shell has several states in r²SCAN, and a calculation can end in one that is up to 0.1 eV per atom above the lowest.", "Without spin–orbit coupling, a narrow gap in r²SCAN+rVV10 of a compound of Sb, Te, Hg or Tl can be too wide as well as too narrow."], "caution": "The crystal's structure or ground state is in some doubt; see the notes after the results.", "structure": {"cell": {"a": 7.158, "b": 12.544, "c": 7.917, "beta": 108.1}, "sites": [["Tl", "4g", 0, 0.1662, 0], ["Ce", "2c", 0, 0, 0.5], ["Sb", "4h", 0, 0.3317, 0.5], ["Se", "4i", 0.2626, 0, 0.2901], ["Se", "8j", 0.2366, 0.166, 0.7085]], "relaxed_in": "r²SCAN+rVV10", "starting_structure": "a calculated one from the Alexandria database"}, "values": {"filled_shells": {"Tl 6s": {"electrons_per_atom": 1.9, "centre_eV": -4.46, "lower_mark_eV": -5.7, "upper_mark_eV": -0.7}, "Tl 6p": {"electrons_per_atom": 1.0, "centre_eV": null, "lower_mark_eV": null, "upper_mark_eV": -1.1}, "Ce 5d": {"electrons_per_atom": 2.1, "centre_eV": null, "lower_mark_eV": null, "upper_mark_eV": -0.4}, "Ce 4f": {"electrons_per_atom": 1.0, "centre_eV": -0.91, "lower_mark_eV": -2.0, "upper_mark_eV": -0.2}, "Sb 5s": {"electrons_per_atom": 1.9, "centre_eV": -7.99, "lower_mark_eV": -12.2, "upper_mark_eV": -0.5}, "Sb 5p": {"electrons_per_atom": 2.4, "centre_eV": null, "lower_mark_eV": null, "upper_mark_eV": -2.4}, "Se 4p": {"electrons_per_atom": 4.5, "centre_eV": -2.18, "lower_mark_eV": -4.8, "upper_mark_eV": -0.7}}, "shares_within_0.3_eV_of_the_valence_band_top_percent": {"Se 4p": 57, "Sb 5s": 14, "Ce 4f": 11, "Ce 5d": 7, "Tl 6s": 6, "Tl 6p": 3, "Sb 5p": 1, "the rest": 2}, "shares_within_0.3_eV_of_the_conduction_band_bottom_percent": {"Ce 4f": 95, "Se 4p": 3, "Sb 5p": 1, "Tl 6p": 1}, "shares_of_the_highest_filled_state_percent": {"Se 4p": 52, "Sb 5s": 15, "Ce 5d": 13, "Tl 6s": 13, "Ce 4f": 4, "the rest": 2}, "shares_of_the_lowest_empty_state_percent": {"Ce 4f": 99}}, "ground_state": {"method": "r²SCAN+rVV10", "program": "our DFT code", "energy_above_hull_meV_per_atom": 49, "magnetic_order": "none"}, "notes_on_the_results": {"notes": ["Part of Tl 6p lies far down, among the s bands, which pull its lower mark down to −12.7 eV, and can pull its centre too, which comes out at −4.23 eV, so neither is given as a value.", "Part of Ce 5d lies far down, among the s bands, which pull its lower mark down to −12.2 eV, and can pull its centre too, which comes out at −3.33 eV, so neither is given as a value.", "Part of Sb 5p lies far down, among the s bands, which pull its lower mark down to −10.5 eV, and can pull its centre too, which comes out at −4.05 eV, so neither is given as a value.", "The remaining notes are on the crystal's structure and ground state.", "Its Ce comes out tetravalent, with no moment, which is doubtful in a compound without N, O, F or Cl: in our tests Ce was trivalent in all 30 such compounds that had a gap and a measured structure, though most of their formulas ask for that. So the real crystal, if it exists, may have moments on Ce, and then a narrower gap or none, whatever the method's usual error."]}, "run_times": {"this_property": ["Our DFT code, r²SCAN+rVV10 single point with density of states (11 atoms, 100 k-points, 800-point k-mesh for the density of states): 2.0 min on 16 vCPUs (Intel Xeon)."]}}